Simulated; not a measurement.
{"formula": "NaMgIn2Br5", "space_group": "Cmc2_1", "property": "electric field gradients and quadrupole couplings", "method": {"name": "r²SCAN+rVV10", "program": "dft", "known_error": "In our tests on 74 crystals, 83 quadrupole couplings of various elements lay typically 10% from the measured ones, and within 25% four times in five, though small ones can be far off."}, "notes": ["The gradients are for atoms at rest. Vzz is the tensor's principal value of largest size. A coupling is the size of eQVzz/h, for the isotope's tabulated quadrupole moment Q (Stone, IAEA, INDC(NDS)-0833, 2021). A site's number counts its element's sites in the structure's order.", "Spin–orbit coupling is left out, which can move the gradients at and beside In. In our tests it moved some heavy elements' by next to nothing, and Bi's in Bi₂Se₃ by over half.", "The remaining notes are on the crystal's structure and ground state.", "The gap of a halide in r²SCAN+rVV10 is typically 25 to 35% too narrow, by our tests."], "caution": "Some of these results are doubtful; see the notes after them.", "values": {"sites": {"Na": {"Vzz_1e21_V_per_m2": -1.06, "asymmetry": 0.29, "isotope": "23Na", "quadrupole_coupling_size_MHz": 2.65, "highest_NQR_line_MHz": 1.35}, "Mg": {"Vzz_1e21_V_per_m2": 0.22, "asymmetry": 0.93, "isotope": "25Mg", "quadrupole_coupling_size_MHz": 1.04, "highest_NQR_line_MHz": 0.278}, "In1": {"Vzz_1e21_V_per_m2": 3.58, "asymmetry": 0.91, "isotope": "115In", "quadrupole_coupling_size_MHz": 66.8, "highest_NQR_line_MHz": 10.4}, "In2": {"Vzz_1e21_V_per_m2": -4.13, "asymmetry": 0.22, "isotope": "115In", "quadrupole_coupling_size_MHz": 77.0, "highest_NQR_line_MHz": 12.8}, "Br1": {"Vzz_1e21_V_per_m2": -6.74, "asymmetry": 0.68, "Vzz_axis": "towards a neighbouring Na", "isotope": "79Br", "quadrupole_coupling_size_MHz": 50.3, "highest_NQR_line_MHz": 27.0}, "Br2": {"Vzz_1e21_V_per_m2": -8.73, "asymmetry": 0.97, "isotope": "79Br", "quadrupole_coupling_size_MHz": 65.2, "highest_NQR_line_MHz": 37.4}, "Br3": {"Vzz_1e21_V_per_m2": -8.02, "asymmetry": 0.99, "isotope": "79Br", "quadrupole_coupling_size_MHz": 59.9, "highest_NQR_line_MHz": 34.5}, "Br4": {"Vzz_1e21_V_per_m2": -9.31, "asymmetry": 0.66, "Vzz_axis": "along b", "isotope": "79Br", "quadrupole_coupling_size_MHz": 69.5, "highest_NQR_line_MHz": 37.2}, "Br5": {"Vzz_1e21_V_per_m2": 13.1, "asymmetry": 0.71, "Vzz_axis": "towards a neighbouring Mg", "isotope": "79Br", "quadrupole_coupling_size_MHz": 97.6, "highest_NQR_line_MHz": 52.7}}}, "structure": {"cell": {"a": 4.014, "b": 18.106, "c": 14.964}, "sites": [["Na", "4a", 0, 0.0304, 0], ["Mg", "4a", 0, 0.2836, 0.4309], ["In", "4a", 0, 0.3588, 0.1574], ["In", "4a", 0, 0.4101, 0.7921], ["Br", "4a", 0, 0.0102, 0.6763], ["Br", "4a", 0, 0.1362, 0.4621], ["Br", "4a", 0, 0.1912, 0.0481], ["Br", "4a", 0, 0.2332, 0.8088], ["Br", "4a", 0, 0.4282, 0.3835]], "relaxed_in": "r²SCAN+rVV10", "starting_structure": "a calculated one from the Alexandria database"}, "ground_state": {"method": "r²SCAN+rVV10", "program": "dft", "energy_above_hull_meV_per_atom": 67, "magnetic_order": "none"}, "notes_on_the_results": {"notes": ["By Löwdin's projections, Br2's p orbital along the axis of Vzz holds 1.87 electrons, and the two across it 1.83 each on average; Br4's p orbital along the axis of Vzz holds 1.86 electrons, and the two across it 1.86 each on average; Br5's p orbital along the axis of Vzz holds 1.82 electrons, and the two across it 1.91 each on average. These counts move charge from anions to cations, so they compare only between sites with like neighbours, and to about 0.03 electron. In our tests an imbalance of under 0.2 electron followed the gradient poorly.", "Where the asymmetry is near 1, Vzz's sign and axis say little."]}, "run_times": {"this_property": ["r²SCAN+rVV10 single point with electric field gradients (18 atoms, 80 k-points): 22 s on 16 vCPUs (Intel Xeon).", "r²SCAN+rVV10 single point (18 atoms, 80 k-points): 39 s on 16 vCPUs (Intel Xeon).", "Together these used 16 vCPU-minutes."]}}